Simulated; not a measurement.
{"formula": "GdIr3B2", "space_group": "P6/mmm", "property": "relaxed structure and formation energy", "method": {"name": "r²SCAN", "program": "our DFT code", "known_error": "On alloys and other crystals with few anions or none in our tests, it missed measured formation enthalpies by 0.05 eV per atom and volumes by 1.5% on average. Its competing phases and elements may have used one too. Put on one zero, their energies agreed within 0.13 meV per atom in nine of ten, but about one magnetic run in fifty ended in another state."}, "notes": ["A learned potential took the relaxation's first steps, and DFT finished it. No distortion of lower symmetry was looked for, except any that an order of spins or orbitals brings, so the crystal may be unstable against one.", "The values with spin–orbit coupling rest on a further run, with no atom moved and the spins started along c. All the others leave it out. In our tests on six compounds, our DFT code and VASP differed by 0.01 eV per atom on average in the coupling's effect on the formation energy.", "The hull is built from a list of measured and predicted phases of these elements, in the same method. Most of those were relaxed by a learned potential and then loosely by DFT, which in a few left the potential's cell as it was.", "In our tests the cohesive energies of 22 transition metals missed by 0.4 eV per atom on average, and a compound carries its elements' errors in proportion.", "The states at the Fermi level are averaged over about 0.1 eV.", "The formation energy is relative to ferromagnetic hcp Gd, fcc Ir and α-rhombohedral B.", "r²SCAN can choose the wrong magnetic order in a metal."], "caution": "Some of these results are doubtful; see the notes after them.", "values": {"formation_energy_eV_per_atom": -0.736, "energy_above_hull_meV_per_atom": 10, "cohesive_energy_eV_per_atom": 7.03, "band_gap_eV": 0.0, "states_at_fermi_level_per_eV_per_atom": 0.14, "unenhanced_sommerfeld_coefficient_mJ_per_K2_per_mol_of_atoms": 0.34, "density_g_per_cm3": 15.62, "volume_Å3_per_atom": 13.39, "magnetic_order": "ferromagnetic", "kind_of_order_is_decided_in_this_method": false, "net_moment_μB_per_formula_unit": 7.3, "formation_energy_with_spin_orbit_eV_per_atom": -0.718, "band_gap_with_spin_orbit_eV": 0.0, "states_at_fermi_level_with_spin_orbit_per_eV_per_atom": 0.14, "dimensions_of_bonding": 3, "is_polar": false, "nearest_neighbours_Å": {"Ir–B": 2.19, "Gd–Gd": 2.95}, "neighbours": {"Gd": "2 Gd at 2.95 Å, 12 Ir at 3.17 Å and 6 B at 3.24 Å", "Ir": "4 B at 2.19 Å, 6 Ir (4 at 2.81 and 2 at 2.95 Å) and 4 Gd at 3.17 Å", "B": "6 Ir at 2.19 Å and 3 Gd at 3.24 Å"}, "lowest_mixture_of_other_formulas": [{"formula": "Gd2Ir5B4", "space_group": "Fmmm", "share_of_atoms": 0.458, "formation_energy_eV_per_atom": -0.805, "structure_is_from": "OQMD"}, {"formula": "Gd2Ir9B6", "space_group": "P6/mmm", "share_of_atoms": 0.354, "formation_energy_eV_per_atom": -0.646, "structure_is_by_analogy": true}, {"formula": "Gd2Ir5B2", "space_group": "R-3m", "share_of_atoms": 0.188, "formation_energy_eV_per_atom": -0.787, "structure_is_by_analogy": true}], "energy_above_that_mixture_meV_per_atom": 10}, "structure": {"cell": {"a": 5.612, "c": 2.945}, "sites": [["Gd", "1a", 0, 0, 0], ["Ir", "3g", 0.5, 0, 0.5], ["B", "2c", "1/3", "2/3", 0]], "relaxed_in": "r²SCAN", "before_relaxation": {"source": "a calculated one from the Materials Project", "space_group": "P6/mmm", "cell": {"a": 5.457, "c": 3.148}, "sites": [["Gd", "1a", 0, 0, 0], ["Ir", "3g", 0.5, 0, 0.5], ["B", "2c", "1/3", "2/3", 0]]}}, "notes_on_the_results": {"notes": ["Another structure of this formula, one from the Materials Project in space group P6/mmm too, lies 5 meV per atom above the crystal, which counts as a tie, and has nearly the same volume.", "The magnetic order is undecided, since the lowest states are too close to rank with confidence.", "Its electrons could fill whole bands, but these overlap the next by at least 1.77 eV."]}, "run_times": {"relaxation_and_ground_state": ["Our DFT code, r²SCAN single point, 14 runs (spin-polarised): from 8 s (6 atoms, 637 k-points, light settings) to 26 s (6 atoms, 1,377 k-points) on 4 vCPUs, summing to 3.2 min.", "Our DFT code, r²SCAN single point, 8 runs (spin-polarised): from 12 s (12 atoms, 416 k-points, light settings) to 85 s (24 atoms, 576 k-points) on 16 vCPUs (AMD EPYC), summing to 4.0 min.", "Our DFT code, r²SCAN relaxation (6 atoms, 588 k-points, spin-polarised, 4 steps): 18 s on 4 vCPUs (AMD EPYC).", "Our DFT code, r²SCAN relaxation, 7 runs (spin-polarised): from 9 s (6 atoms, 637 k-points, 5 steps) to 1.9 min (24 atoms, 576 k-points, 4 steps) on 16 vCPUs (AMD EPYC), summing to 5.1 min.", "Our DFT code, r²SCAN relaxation, 2 runs (24 atoms, spin-polarised): 6.3 min (147 k-points, 6 steps) and 8.5 min (294 k-points, 5 steps) on 32 vCPUs (AMD EPYC).", "Our DFT code, r²SCAN single point, 2 runs (24 atoms, 294 k-points, spin-polarised): 2.8 min each on 32 vCPUs (AMD EPYC).", "Our DFT code, r²SCAN single point, 2 runs (spin-polarised, light settings): 16 s (12 atoms, 384 k-points) and 1.8 min (24 atoms, 192 k-points) on 16 vCPUs (AMD EPYC).", "Our DFT code, r²SCAN single point (12 atoms, 7×7×7 k-mesh, spin-polarised, light settings): 22 s on 4 vCPUs (AMD EPYC).", "Our DFT code, r²SCAN single point with band energies (6 atoms, 1,377 k-points, bands at 228 k-points, spin-polarised): 14 s on 16 vCPUs (AMD EPYC).", "Our DFT code, r²SCAN single point with density of states (6 atoms, 250 k-points, 2,000-point k-mesh for the density of states, spin-polarised): 18 s on 4 vCPUs (AMD EPYC).", "Our DFT code, r²SCAN+SOC single point with density of states (6 atoms, 250 k-points, 2,000-point k-mesh for the density of states): 41 s on 16 vCPUs (AMD EPYC).", "Together these used 14 vCPU-hours."]}}